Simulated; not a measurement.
{"formula": "Ba2NiN2", "space_group": "I4/mmm", "property": "refractive index and optical absorption", "method": {"name": "r²SCAN by independent particles, moved to HSE06's gap, without excitons, local fields, phonons or spin–orbit coupling", "program": "dft", "known_error": "We have no test on magnets, and in our tests on 54 other crystals with direct gaps over 1.2 eV, it missed the refractive index measured below the gap by 3% on average."}, "notes": ["In a magnet one shift for all transitions is crude, and those within an ion's own shell, which colour many such crystals, are missing.", "HSE06 can open a false gap in a magnetic chalcogenide, pnictide or intermetallic compound of V, Cr, Fe, Co or Ni that is really a metal, or make a real gap far too wide: in one of our tests three times the measured one.", "The onsets share the error of HSE06's gap. In our tests on 44 magnetic insulators of 3d metals, HSE06 missed the measured gap, mostly an edge of absorption, by 0.7 eV on average, and was usually too wide.", "The remaining notes are on the crystal's structure and ground state.", "r²SCAN can choose the wrong magnetic order, or give one to a crystal that really has none."], "caution": "Some of these results are doubtful; see the notes after them.", "values": {"refractive_index_at_long_wavelengths": 2.59, "electronic_permittivity": 6.69, "refractive_index_at_589_nm": 3.2, "refractive_index_at_589_nm_by_polarisation": {"across c": 3.07, "along c": 3.44}, "birefringence_at_long_wavelengths": 0.39, "birefringence_at_589_nm": 0.376, "abbe_number": null, "onset_of_direct_absorption_at_1_per_μm_eV": 2.07, "onset_above_band_gap_eV": 0.18, "onset_of_direct_absorption_at_10_per_μm_eV": 2.37, "direct_absorption_at_589_nm_per_μm": 1.3, "efficiency_of_an_ideal_solar_cell_0.5_μm_thick_by_direct_absorption_percent": 20.6}, "structure": {"cell": {"a": 4.088, "c": 12.814}, "sites": [["Ba", "4e", 0, 0, 0.3541], ["Ni", "2a", 0, 0, 0], ["N", "4e", 0, 0, 0.1356]], "relaxed_in": "r²SCAN", "starting_structure": "a calculated one from the Alexandria database"}, "ground_state": {"method": "r²SCAN", "program": "dft", "energy_above_hull_meV_per_atom": 0, "magnetic_order": "antiferromagnetic", "kind_of_order_is_decided_in_this_method": false}, "notes_on_the_results": {"notes": ["Every transition is moved up by 0.87 eV, which makes the least direct gap 1.91 eV, as in HSE06. That is also its band gap, to within 0.02 eV.", "The transition across r²SCAN's least direct gap is weak: its Kane energy 2|p|²/m is 0.08 eV, as a mean over polarisations (0.00 across c and 0.23 along c). The first transition at that point whose mean Kane energy is 1 eV or more lies 0.55 eV higher.", "Some polarisation reaches 1 per μm at 1.93 eV, and at 2.25 eV all of them do, a spread of 0.31 eV. By axis, it is first reached at 2.22 eV across c and 1.93 eV along c.", "Up to 9 eV, the mean ε₂, smoothed by 0.1 eV, has 5 peaks, of which the lowest in energy and the most prominent are 7.3 at 2.5 eV, 11 at 3.2 eV, 6.7 at 5.0 eV and 5.1 at 8.0 eV.", "Light of 589 nm lies above the direct gap, so the index there is the real part of a complex one, which we haven't tested and which can change fast with the wavelength. The mean index rises by 0.0855 from 656 to 486 nm, for an Abbe number of 25.8, which doesn't count, since the crystal absorbs at or near those wavelengths.", "Sunlight (AM1.5G) offers 17.1 mA/cm² above the band gap of 1.89 eV, of which a film 500 nm thick on a mirror, with no reflection at its front, absorbs 14.1. With only the radiative loss of a perfect absorber with that gap, a film's efficiency would be 20.6%.", "The order of its spins splits polarisations that the given structure makes alike, so the spread of the onsets is unsure, and the birefringence may owe something to that order.", "The remaining notes are on the crystal's structure and ground state.", "The magnetic order is undecided, since the states that were compared may fill their orbitals differently.", "Without a U, the gap in r²SCAN of a compound with moments on an open d shell can be several times too narrow."]}, "run_times": {"this_property": ["HSE06 single point with band energies (10 atoms, 36 k-points, bands at 4 k-points, spin-polarised): 17 s on 16 vCPUs (AMD EPYC).", "r²SCAN single point with independent-particle optics (10 atoms, 200 k-points, 100-point k-mesh for the optics, 119 bands, k·p interpolation between the k-points, spin-polarised): 39 s on 16 vCPUs (AMD EPYC).", "r²SCAN single point with independent-particle optics (10 atoms, 200 k-points, 1 k-point for the optics, 45 empty bands, spin-polarised): 16 s on 16 vCPUs (AMD EPYC).", "Together these used 19 vCPU-minutes."]}}